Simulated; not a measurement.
{"formula": "Ba6Te3SeS2", "space_group": "C2/m", "property": "point defect", "of": {"defect": "N on Te's site", "site": ["Te", "4g", 0, 0.3351, 0]}, "method": {"name": "r²SCAN+rVV10 supercell at one k-point, searched from several starting structures in PBEsol, corrected for its size, and set against HSE06's band edges", "program": "VASP 6.6.1, with our DFT code for the band edges and the permittivity, and pydefect 0.10.1 for the correction", "known_error": "Twenty-four acceptors' levels were 0.26 eV from measured ones on average, and mostly too deep; formation energies were 0.5 eV off for Schottky and Frenkel pairs, nearly all in halides, and a like calculation of neutral oxygen vacancies was 0.8 eV off."}, "notes": ["Charges from +1 to −1 were calculated, in a supercell of 48 atoms whose images lie 12.6 Å apart. There, at one mean-value k-point, away from Γ, VASP relaxed 13 defect structures with PBEsol, and then, with r²SCAN+rVV10, the best at each charge that the defect held. A relaxation stops, often at its first step in the second functional, once it is predicted to gain under 4 meV more in the first or 8 meV in the second, and that gain is counted. One that runs out of steps may have up to 50 meV left. The size correction (after Kumagai and Oba) uses a static permittivity of 12.1 to 12.3 by axis. Of two sites it is on the one that is lowest at a charge of −1, by 0.01 eV in PBEsol. Its other charges were started only there, and on another site its levels may differ.", "N₂ is taken as no richer than at 1000 K and 1 bar, and all else is at 0 K.", "Each charge's spin was chosen at a k-point that splits degenerate levels, and in PBEsol unless another came close there, so a higher one may be the true one. Only the nearest neighbours are listed, so longer bonds may be left out.", "The remaining notes are on the crystal's structure and ground state.", "The gap in r²SCAN+rVV10 is typically 20 to 30% too narrow, by our tests.", "With spin–orbit coupling a gap in r²SCAN+rVV10 is usually too narrow, so it needn't be nearer the real one than the gap without."], "structure": {"cell": {"a": 8.233, "b": 14.259, "c": 8.277, "beta": 109.37}, "sites": [["Ba", "4i", 0.2376, 0, 0.729], ["Ba", "8j", 0.246, 0.3306, 0.73], ["Te", "2a", 0, 0, 0], ["Te", "4g", 0, 0.3351, 0], ["Se", "2d", 0, 0.5, 0.5], ["S", "4h", 0, 0.167, 0.5]], "relaxed_in": "r²SCAN+rVV10", "starting_structure": "a calculated one from the Alexandria database"}, "values": {"host_band_gap_eV": 2.35, "stable_charges": [1, 0, -1], "transition_levels": [{"charges": "+1/0", "above_valence_band_eV": 0.54, "below_conduction_band_eV": 1.81}, {"charges": "0/-1", "above_valence_band_eV": 1.33, "below_conduction_band_eV": 1.02}], "formation_energy_with_fermi_level_at_valence_band_top_eV": {"+1": 1.7, "0": 2.24, "-1": 3.57}, "formation_energy_with_fermi_level_in_mid_gap_eV": 2.24, "growth_for_these_energies": {"favours_the_defect": "most", "chemical_potentials_from_elements_at_0_K_eV": {"N": -1.03, "Te": -3.58}, "in_equilibrium_with": ["the phases into which the crystal would decompose, in its place", "N₂ gas at 1000 K and 1 bar", "solid BaTe from the Materials Project", "solid Ba₆N₂Te₃ (structure by analogy)"]}, "unpaired_electrons": {"+1": 2, "0": 1, "-1": 0}, "capture_of_a_carrier": {"charge_before": -1, "captures": "hole", "zero_phonon_line_eV": 1.33, "relaxation_energy_eV": 0.74, "mean_phonon_energy_meV": 16, "huang_rhys_factor": 47.5, "classical_barrier_to_nonradiative_capture_eV": 0.12, "emission_peak_if_radiative_eV": 0.59, "emission_width_at_300_K_eV": 0.47}}, "ground_state": {"method": "r²SCAN+rVV10", "program": "our DFT code", "energy_above_hull_meV_per_atom": 26, "magnetic_order": "none"}, "notes_on_the_results": {"notes": ["Aligned by the mean electrostatic potential, HSE06's valence-band top lies 0.28 eV below r²SCAN+rVV10's, and its conduction-band bottom 0.24 eV above r²SCAN+rVV10's, whose gap is 1.83 eV with the supercell's settings. These values leave out spin–orbit coupling, which narrows the ground state's gap by 0.23 eV. Unless it is said below, a deep level stays put while those edges move, so its depth changes by that edge's shift.", "At a charge of −1, it has 4 Ba at 2.66 to 2.74 Å, where Te had 6 Ba at 3.44 to 3.48 Å (of which 2 Ba are now 3.84 to 3.91 Å away), and lies 0.5 Å off the site, and 2 Ba atoms have moved 0.7 to 0.9 Å towards the defect's site. At a charge of 0, with one unpaired electron and 88% of the atoms' spin on one N, it has 4 Ba at 2.61 to 3.42 Å, where Te had 6 Ba at 3.44 to 3.48 Å (of which 2 Ba are now 3.79 to 4.00 Å away), and lies 0.6 Å off the site. At a charge of +1, with two unpaired electrons and 93% of the atoms' spin on one N, it has 3 Ba at 3.00 to 3.03 Å, where Te had 6 Ba at 3.44 to 3.48 Å (of which 3 Ba are now 3.90 to 3.94 Å away), and lies 0.6 Å off the site.", "These energies put the crystal 26 meV per atom above its competing phases of other formulas, which is within the functional's error, so it is taken as level with them, which narrows the chemical potentials' range or fixes them.", "At a charge of −1 the defect can capture a hole from the valence-band top, which frees 1.33 eV. The atoms then move, by 12.6 amu^½ Å in mass-weighted distance, and give 0.74 eV to phonons, so the emission peaks at 0.59 eV. Of that relaxation, 0.20 eV is the correction for the cell's size, mostly for the ions' polarisation beyond it. The motion and its forces are only those within the cell. By the forces that set off that motion, the phonons' mean energy is 16 meV, and so the Huang–Rhys factor is 48. That makes the band 0.25 eV wide at half its height in the cold, and 0.47 eV at 300 K. The two states' parabolas cross 0.12 eV up, which is the classical barrier to capture without light. Any error in HSE06's gap passes into these energies. Stiff modes rule the phonons' mean energy, so the Huang–Rhys factor is a lower bound. In our tests in GaN, this method's emission peaks were 0.15 to 0.9 eV too low."]}, "run_times": {"this_property": ["Our DFT code, r²SCAN single point, 2 runs (12 atoms): 15 s (3×3×3 k-mesh) and 36 s (100 k-points) on 4 vCPUs (AMD EPYC).", "Our DFT code, r²SCAN single point with band energies, 3 runs (12 atoms, 3×3×3 k-mesh): from 11 s (bands at 47 k-points) to 21 s (bands at 75 k-points) on 16 vCPUs (AMD EPYC), summing to 43 s.", "Our DFT code, HSE06 single point with band energies (12 atoms, 3×3×3 k-mesh, bands at 3 k-points): 3.8 min on 16 vCPUs (Intel Xeon).", "Our DFT code, r²SCAN single point with band energies (12 atoms, 36 k-points, bands at 4 k-points): 29 s on 4 vCPUs (Intel Xeon).", "Our DFT code, r²SCAN DFPT Γ-point phonons, permittivity and Born charges with their ground state (12 atoms, 32 k-points, further k-points of its own for the field's response): 98 s on 16 vCPUs (Intel Xeon).", "pydefect, finite-size charge corrections, 12 runs: 1 to 4 s each on 4 vCPUs, summing to 28 s.", "Its runs, timed or not, include those on the perfect crystal, and any on an element, but not those behind its hull of competing phases."]}}